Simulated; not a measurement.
{"formula": "Pd3PtIn4", "space_group": "R-3m", "property": "optical response and colour of a metal", "method": {"name": "r²SCAN", "program": "dft", "known_error": "In our tests on 21 metals, its reflectance near 633 nm missed the measured one by 4 percentage points in the median, but by 19 to 28 in copper, TiN and AuAl₂, and in an earlier test by 38 in VN."}, "notes": ["The spectrum is that of independent particles, without local fields or spin–orbit coupling. The free electrons' damping isn't calculated, but taken as 0.1 eV. The transitions between bands are smeared by 0.1 eV, and their lifetimes, which would smooth peaks and dips, are left out.", "A reflectance is a flat surface's at normal incidence, and the colour is that of its mirror reflection in daylight. They and ε are means over polarisations. The film is free-standing and has that mean ε, and the sunlight is AM1.5G. The sphere is far smaller than the wavelength, and a value for a range is a mean over photon energy.", "The lowest plasmon is taken as the first energy at which ε₁ rises through zero with an ε₂ under 2, or under 5 if that zero is sharp. The strongest peak of energy loss can lie far higher. Over 8 eV ε₁ often grazes zero, so the plasmon can be many eV wide, and another zero could have counted. Its energy hasn't been tested against measurement."], "values": {"unscreened_plasma_energy_of_free_electrons_eV": 7.48, "least_unscreened_plasma_energy_over_polarisations_eV": 7.2, "polarisation_of_plasmon_and_onset": "none, as they are those of the mean ε", "lowest_plasmon_eV": 11.55, "interband_onset_eV": null, "reflectance_percent": {"450 nm": 43, "550 nm": 43, "633 nm": 47, "650 nm": 54}, "permittivity_at_633_nm": {"ε1": -2.9, "ε2": 6.1}, "interband_ε2": {"0.5 eV": 27, "0.75 eV": 7.5, "1 eV": 3.7, "1.25 eV": 3.1, "1.5 eV": 2.9, "2 eV": 6.0, "3 eV": 9.4, "5 eV": 6.9}, "plasmonic_quality_−ε1/ε2_at_633_nm": 0.47, "colour_CIELAB": {"L*": 72, "a*": 1, "b*": 0, "C*": 1}, "sunlight_absorbed_by_an_opaque_piece_percent": 30, "daylight_through_a_10_nm_film_percent": 43, "width_of_hyperbolic_range_eV": 0.0, "absorption_of_a_small_sphere_in_water_um2_per_um3": {"400 to 700 nm": 28, "700 to 1350 nm": 3.9}, "mean_interband_ε2_from_800_to_2500_nm": 6.3}, "structure": {"cell": {"a": 4.621, "c": 22.713}, "sites": [["Pd", "3a", 0, 0, 0], ["Pd", "6c", 0, 0, 0.2527], ["Pt", "3b", 0, 0, 0.5], ["In", "6c", 0, 0, 0.1254], ["In", "6c", 0, 0, 0.3755]], "relaxed_in": "r²SCAN", "starting_structure": "a calculated one from the Alexandria database"}, "ground_state": {"method": "r²SCAN", "program": "dft", "energy_above_hull_meV_per_atom": 42, "magnetic_order": "none"}, "notes_on_the_results": {"notes": ["The free electrons' plasma energy is 7.48 eV (7.6 across c and 7.2 along c). The mean ε₁ first rises through zero at 3.87 eV, but with an ε₂ of 6.6 that is too damped to count as a plasmon. The lowest zero that is sharp, or has little loss, is the plasmon at 11.55 eV.", "Up to 8 eV, the mean ε₂ of the transitions between bands has local peaks of 9.7 at 2.8 eV and 9.1 at 5.6 eV. It is already over 1 at 0.3 eV, the lowest energy that is looked at, so no onset is given. A clear window, in which it stays under 1 just above the plasmon, is looked for only where the plasmon lies under 5 eV.", "At 633 nm, depending on the polarisation, it reflects 48% across c and 46% along c, a contrast of 2 points.", "Between 0.5 and 5 eV, a small sphere of it in water absorbs with its most prominent peak at 1.90 eV, where its cross-section for each volume is 37 μm² per μm³ and ε is −4.4 + 5.1i for the polarisation that absorbs most. By 5 eV that cross-section has risen further, to 53. The sphere's plasmon needs ε₁ near −3.5 and a small ε₂.", "The remaining notes are on the crystal's structure and ground state.", "Another structure of this formula, one from OQMD in space group R3, lies 17 meV per atom below the crystal."]}, "run_times": {"this_property": ["r²SCAN single point with independent-particle optics (8 atoms, 500 k-points, 126 bands, k·p interpolation between the k-points): 2.4 min on 4 vCPUs (Intel Xeon)."]}}